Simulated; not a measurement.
{"formula": "Al2O3", "space_group": "P1", "property": "electric field gradients and quadrupole couplings", "method": {"name": "r²SCAN", "program": "dft", "known_error": "In our tests on 74 crystals, 83 quadrupole couplings of various elements lay typically 10% from the measured ones, and within 25% four times in five, though small ones can be far off."}, "notes": ["The gradients are for atoms at rest. Vzz is the tensor's principal value of largest size. A coupling is the size of eQVzz/h, for the isotope's tabulated quadrupole moment Q (Stone, IAEA, INDC(NDS)-0833, 2021). A site's number counts its element's sites in the structure's order.", "The remaining notes are on the crystal's structure and ground state.", "The gap in r²SCAN is typically 20 to 30% too narrow, by our tests."], "caution": "Some of these results are doubtful; see the notes after them.", "values": {"sites": {"Al1": {"Vzz_1e21_V_per_m2": -1.27, "asymmetry": 0.35, "Vzz_axis": "at 30° to its shortest bond (to O)", "isotope": "27Al", "quadrupole_coupling_size_MHz": 4.51, "highest_NQR_line_MHz": 1.32}, "Al2": {"Vzz_1e21_V_per_m2": -1.57, "asymmetry": 0.72, "Vzz_axis": "at 24° to its shortest bond (to O)", "isotope": "27Al", "quadrupole_coupling_size_MHz": 5.55, "highest_NQR_line_MHz": 1.54}, "Al3": {"Vzz_1e21_V_per_m2": -2.71, "asymmetry": 0.23, "Vzz_axis": "towards a neighbouring O", "isotope": "27Al", "quadrupole_coupling_size_MHz": 9.61, "highest_NQR_line_MHz": 2.85}, "Al4": {"Vzz_1e21_V_per_m2": 1.72, "asymmetry": 0.55, "Vzz_axis": "at 85° to its shortest bond (to O)", "isotope": "27Al", "quadrupole_coupling_size_MHz": 6.11, "highest_NQR_line_MHz": 1.74}, "Al5": {"Vzz_1e21_V_per_m2": 2.85, "asymmetry": 0.07, "Vzz_axis": "towards a neighbouring O", "isotope": "27Al", "quadrupole_coupling_size_MHz": 10.1, "highest_NQR_line_MHz": 3.03}, "Al6": {"Vzz_1e21_V_per_m2": -1.67, "asymmetry": 0.64, "Vzz_axis": "towards a neighbouring O", "isotope": "27Al", "quadrupole_coupling_size_MHz": 5.92, "highest_NQR_line_MHz": 1.66}, "Al7": {"Vzz_1e21_V_per_m2": -1.95, "asymmetry": 0.99, "isotope": "27Al", "quadrupole_coupling_size_MHz": 6.91, "highest_NQR_line_MHz": 1.83}, "Al8": {"Vzz_1e21_V_per_m2": 2.18, "asymmetry": 0.75, "Vzz_axis": "towards a neighbouring O", "isotope": "27Al", "quadrupole_coupling_size_MHz": 7.72, "highest_NQR_line_MHz": 2.13}, "Al9": {"Vzz_1e21_V_per_m2": -0.41, "asymmetry": 0.7, "Vzz_axis": "at 13° to its shortest bond (to O)", "isotope": "27Al", "quadrupole_coupling_size_MHz": 1.45, "highest_NQR_line_MHz": 0.403}, "Al10": {"Vzz_1e21_V_per_m2": 1.8, "asymmetry": 0.42, "Vzz_axis": "at 77° to its shortest bond (to O)", "isotope": "27Al", "quadrupole_coupling_size_MHz": 6.39, "highest_NQR_line_MHz": 1.85}, "O1": {"Vzz_1e21_V_per_m2": -5.18, "asymmetry": 0.79, "isotope": "17O", "quadrupole_coupling_size_MHz": 3.2, "highest_NQR_line_MHz": 0.877}, "O2": {"Vzz_1e21_V_per_m2": -5.8, "asymmetry": 0.68, "isotope": "17O", "quadrupole_coupling_size_MHz": 3.59, "highest_NQR_line_MHz": 1.0}, "O3": {"Vzz_1e21_V_per_m2": 2.77, "asymmetry": 0.23, "isotope": "17O", "quadrupole_coupling_size_MHz": 1.71, "highest_NQR_line_MHz": 0.508}, "O4": {"Vzz_1e21_V_per_m2": -5.73, "asymmetry": 0.68, "isotope": "17O", "quadrupole_coupling_size_MHz": 3.55, "highest_NQR_line_MHz": 0.99}, "O5": {"Vzz_1e21_V_per_m2": -5.21, "asymmetry": 0.49, "isotope": "17O", "quadrupole_coupling_size_MHz": 3.22, "highest_NQR_line_MHz": 0.928}, "O6": {"Vzz_1e21_V_per_m2": -5.26, "asymmetry": 0.4, "isotope": "17O", "quadrupole_coupling_size_MHz": 3.26, "highest_NQR_line_MHz": 0.949}, "O7": {"Vzz_1e21_V_per_m2": 3.68, "asymmetry": 0.37, "isotope": "17O", "quadrupole_coupling_size_MHz": 2.28, "highest_NQR_line_MHz": 0.667}, "O8": {"Vzz_1e21_V_per_m2": 3.36, "asymmetry": 0.29, "isotope": "17O", "quadrupole_coupling_size_MHz": 2.08, "highest_NQR_line_MHz": 0.614}, "O9": {"Vzz_1e21_V_per_m2": 2.7, "asymmetry": 0.6, "isotope": "17O", "quadrupole_coupling_size_MHz": 1.67, "highest_NQR_line_MHz": 0.472}, "O10": {"Vzz_1e21_V_per_m2": -6.2, "asymmetry": 0.59, "isotope": "17O", "quadrupole_coupling_size_MHz": 3.84, "highest_NQR_line_MHz": 1.09}, "O11": {"Vzz_1e21_V_per_m2": -5.89, "asymmetry": 0.44, "isotope": "17O", "quadrupole_coupling_size_MHz": 3.65, "highest_NQR_line_MHz": 1.06}, "O12": {"Vzz_1e21_V_per_m2": -5.4, "asymmetry": 0.39, "isotope": "17O", "quadrupole_coupling_size_MHz": 3.34, "highest_NQR_line_MHz": 0.975}, "O13": {"Vzz_1e21_V_per_m2": -6.09, "asymmetry": 0.71, "isotope": "17O", "quadrupole_coupling_size_MHz": 3.77, "highest_NQR_line_MHz": 1.05}, "O14": {"Vzz_1e21_V_per_m2": 3.57, "asymmetry": 0.06, "isotope": "17O", "quadrupole_coupling_size_MHz": 2.21, "highest_NQR_line_MHz": 0.662}, "O15": {"Vzz_1e21_V_per_m2": 3.31, "asymmetry": 0.36, "isotope": "17O", "quadrupole_coupling_size_MHz": 2.05, "highest_NQR_line_MHz": 0.6}}}, "structure": {"cell": {"a": 5.552, "b": 5.562, "c": 9.253, "alpha": 79.32, "beta": 81.29, "gamma": 60.16}, "sites": [["Al", "1a", 0, 0, 0], ["Al", "1a", 0.0058, 0.4801, 0.0036], ["Al", "1a", 0.0793, 0.656, 0.3015], ["Al", "1a", 0.1894, 0.734, 0.7361], ["Al", "1a", 0.407, 0.4298, 0.5091], ["Al", "1a", 0.4239, 0.9477, 0.4887], ["Al", "1a", 0.4941, 0.9245, 0.1925], ["Al", "1a", 0.5109, 0.484, 0.002], ["Al", "1a", 0.5284, 0.0382, 0.8089], ["Al", "1a", 0.8991, 0.3894, 0.674], ["O", "1a", 0.0835, 0.5735, 0.6221], ["O", "1a", 0.0968, 0.0592, 0.6159], ["O", "1a", 0.1509, 0.6396, 0.105], ["O", "1a", 0.164, 0.1268, 0.1029], ["O", "1a", 0.2887, 0.3035, 0.3799], ["O", "1a", 0.3, 0.7633, 0.3655], ["O", "1a", 0.3417, 0.3843, 0.8694], ["O", "1a", 0.3454, 0.8394, 0.8692], ["O", "1a", 0.5528, 0.5826, 0.6097], ["O", "1a", 0.559, 0.0842, 0.6132], ["O", "1a", 0.656, 0.1316, 0.0942], ["O", "1a", 0.6646, 0.6218, 0.0988], ["O", "1a", 0.7238, 0.8115, 0.3481], ["O", "1a", 0.8588, 0.3507, 0.875], ["O", "1a", 0.8783, 0.8451, 0.868]], "relaxed_in": "r²SCAN", "starting_structure": "a calculated one from the Alexandria database"}, "ground_state": {"method": "r²SCAN", "program": "dft", "energy_above_hull_meV_per_atom": 97, "magnetic_order": "none"}, "notes_on_the_results": {"notes": ["By Löwdin's projections, Al3's p orbital along the axis of Vzz holds 0.40 electrons, and the two across it 0.37 each on average; Al5's p orbital along the axis of Vzz holds 0.34 electrons, and the two across it 0.42 each on average; Al8's p orbital along the axis of Vzz holds 0.40 electrons, and the two across it 0.42 each on average. These counts move charge from anions to cations, so they compare only between sites with like neighbours, and to about 0.03 electron. In our tests an imbalance of under 0.2 electron followed the gradient poorly.", "Where the asymmetry is near 1, Vzz's sign and axis say little.", "The remaining notes are on the crystal's structure and ground state.", "The crystal lies 97 meV per atom above another structure of this formula, a measured one (COD 2300448) in space group R-3c."]}, "run_times": {"this_property": ["r²SCAN single point with electric field gradients (25 atoms, 168 k-points): 21 s on 16 vCPUs (Intel Xeon).", "r²SCAN single point (25 atoms, 168 k-points): 35 s on 16 vCPUs (Intel Xeon).", "Together these used 15 vCPU-minutes."]}}